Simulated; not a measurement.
{"about": "The threshold displacement energy is the least kinetic energy that one atom of a crystal has to be given for a defect to be left behind. It decides which ions and electrons damage the crystal in plasma etching, ion implantation and electron microscopy, and it depends strongly on the direction of the kick.", "case": "Ga, bonded to 4 Sb, in GaSb (zinc blende structure), kicked in one direction (random direction 6, along [1 1 0.17], 28° from pointing at a bonded neighbour)", "series": ["Displacing Ga, bonded to 4 Sb, in GaSb (zinc blende structure), as the kick's direction (indexed in cubic axes) changes", "Displacing an atom A, bonded to 4 X, in crystals AX of the zinc blende structure, with the kick's direction fixed (random direction 6, along [1 1 0.17], 28° from pointing at a bonded neighbour), as the crystal changes"], "method": "Born–Oppenheimer molecular dynamics in r²SCAN, in VASP (plane waves to 300 eV, the PAW files Ga, Sb, one mean-value k-point, no spin, and Gaussian smearing of 0.1 eV), in a cell of 144 atoms at the lattice constants of r²SCAN. One atom of the relaxed crystal is given the kick, and our own velocity Verlet integrator moves the atoms on VASP's forces. Friction on the half of the atoms that lie farthest from the kick stands in for the rest of the crystal. A trajectory ends once every atom is back on a site of its own element, though not necessarily its first one, or once the damage has stopped changing. What is left is then relaxed, and counts as damage if an atom is still out of place and the cell lies over 0.5 eV above the perfect one. The kick is raised in strides of 20%, or more while no atom gets far, and the first stride that leaves damage is halved. Where an atom first went over 1.8 bonds and came back, at under two thirds of the threshold, the kicks 9.5% on either side are tried too.", "limits": "The nuclei are classical and start at rest, with no thermal or zero-point motion, which would blur the threshold. The electrons stay in their lowest state without spin, so excited states and doping play no part. The cell as a whole is neutral, though a vacancy and an interstitial in it can take opposite charges. Damage counts as lasting if it's still there at the end, however small the barrier to its healing, so much of it may not survive at room temperature. A stronger kick doesn't always leave more damage, and a narrow window of damage can be missed between the kicks that were tried, or below them.", "tests_of_the_method": "The cell's size, the friction and the rules for ending a trajectory were tested without DFT, on 180 thresholds in eight classical models of Si, diamond, SiC, GaN, CdTe, quartz and MgO, against longer runs in cells of about 4,000 atoms with no friction, and with the damage relaxed in both. Of the thresholds for any damage, 60% were the same and 86% within 20%, but 8% differed by over a factor of 1.5, and those for a vacancy and an interstitial did about as well. In the same models a search in steps of 9.5% found a lower window of damage in a tenth of the cases, a median 30% lower. The PAW files' errors at short range are from two free atoms' energy in r²SCAN, in VASP at 400 eV, less that with all electrons, in PySCF. Of 24 relaxed vacancy–interstitial pairs that were drawn at random (in Al2O3, AlN, GaAs, Ge, MgO, Si3N4, SiC, SiGe, SiO2), and run for 0.5 ps at about 250 K, 24 lasted. ", "lab_check": "In tetrahedral semiconductors this method passed its check against measurements. It sets r²SCAN's least threshold for a vacancy and an interstitial, over 10 to 16 directions, against one study's least threshold for each atom, as measured by irradiation with electrons: Si in Si, 10.4 against 12.9 eV (−19%, Loferski and Rappaport, Phys. Rev. 111, 432 (1958)); Ge in Ge, 9.52 against 14.5 eV (−34%, Loferski and Rappaport, Phys. Rev. 111, 432 (1958)); C in diamond, 31.1 against 35 eV (−11%, Phys. Rev. B 14, 3690 (1976)); C in SiC (3C), 18 against 21 eV (−14%, Limoge, C. R. Physique 9, 370 (2008)); As in GaAs, 10.4 against 10 eV (+4%, Barry et al., IEEE Trans. Nucl. Sci. 37, 1726 (1990)); P in InP, 10.4 against 8 eV (+30%, Massarani and Bourgoin, Phys. Rev. B 34, 2470 (1986)); Ga in GaN, 23.7 against 19 eV (+25%, IEEE Trans. Nucl. Sci. (2002)). The median error is 19%, against a pass mark of 25%. Of the 13 pairs whose measured values differ by a factor of 1.5 or more, 11 are in the right order, against a mark of 80%, and the error in their log ratios is 32% of those ratios' size, against a mark of 50%. Our rule for an empty site was changed after InP's first results had been seen. That is 7 of the 14 atoms that were planned, and the rest were left out for their cost and their little use in chips. Indium in InP wasn't among them, as its two measurements disagree (3 to 4 eV, and 6.7), but our 10.4 eV is at least 55% over both, and with 6.7 the pairs' order would just miss its mark. Our damage may be among any element and has to last only a picosecond or less, whereas a measurement is put down to one element, and sees only defects that last far longer.", "crystal_in_r²SCAN": {"name": "GaSb (zinc blende structure)", "axes_in_which_directions_are_indexed_Å": {"a": [6.133, 0.0, 0.0], "b": [0.0, 6.133, 0.0], "c": [0.0, 0.0, 6.133]}, "volume_per_atom_Å³": 28.84, "masses_Da": {"Ga": 69.72, "Sb": 121.76}, "shortest_distance_between_the_supercell's_images_Å": 17.9, "the_struck_atom's_bonds_Å": {"Sb": [2.66, 2.66, 2.66, 2.66]}, "the_struck_atom's_Bader_charge": 0.31, "mean_Bader_charges": {"Ga": 0.31, "Sb": -0.31}}, "direction": {"name": "random direction 6, along [1 1 0.17], 28° from pointing at a bonded neighbour", "unit_vector": [0.7, 0.704, 0.12], "atoms_near_its_line": [{"element": "Sb", "ahead_Å": 2.34, "aside_Å": 1.26}, {"element": "Ga", "ahead_Å": 4.31, "aside_Å": 0.52}]}, "threshold_displacement_energy_in_r²SCAN": {"for_any_lasting_damage": {"eV": 11.4, "between_eV": [10.9, 11.9]}, "for_a_vacancy_and_an_interstitial": {"eV": 11.4, "between_eV": [10.9, 11.9]}, "about": "Each is the middle of the two kicks that it lies between. The second needs an empty site: one that is left over when as many sites as possible are each given an atom of their own, within 0.8 of their shortest bond, or 0.65 for an atom of another element that has a nearer site. The second is usually sought up to three times the first, or 153 eV. The first also counts switched bonds and swapped atoms, if they cost over 0.5 eV. Either counts damage among any of the crystal's elements, and not only the struck one."}, "kicks_tried_in_r²SCAN": [{"kick_eV": 6.91, "outcome": "no damage: the crystal healed", "farthest_move_of_the_struck_atom_Å": 2.91, "most_kinetic_energy_of_another_atom_eV": 2.4, "fs": 680, "steps": 111, "drift_in_energy_as_percent_of_the_kick": 0.1}, {"kick_eV": 8.29, "outcome": "no damage: the crystal healed", "farthest_move_of_the_struck_atom_Å": 3.19, "most_kinetic_energy_of_another_atom_eV": 2.9, "fs": 694, "steps": 118, "drift_in_energy_as_percent_of_the_kick": -0.4}, {"kick_eV": 9.95, "outcome": "no damage: the crystal healed", "farthest_move_of_the_struck_atom_Å": 3.53, "most_kinetic_energy_of_another_atom_eV": 3.4, "fs": 736, "steps": 131, "drift_in_energy_as_percent_of_the_kick": -0.5}, {"kick_eV": 10.9, "outcome": "no damage: the crystal healed", "farthest_move_of_the_struck_atom_Å": 4.01, "most_kinetic_energy_of_another_atom_eV": 3.7, "fs": 721, "steps": 117, "drift_in_energy_as_percent_of_the_kick": -0.2}, {"kick_eV": 11.9, "outcome": "damage (empty sites: 1 Ga; atoms between sites or sharing one: 1 Ga; atoms on another element's site: 1 Ga and 1 Sb)", "farthest_move_of_the_struck_atom_Å": 5.5, "most_kinetic_energy_of_another_atom_eV": 4.0, "stored_energy_eV": 4.66, "fs": 905, "steps": 142, "drift_in_energy_as_percent_of_the_kick": -0.1}], "course_of_the_weakest_damaging_kick_in_r²SCAN": {"kick_eV": 11.9, "columns": ["fs", "the struck atom's distance from its site, Å", "its kinetic energy, eV", "the cell's potential energy, eV"], "rows": [[6.95, 0.4, 11.16, 0.73], [8.97, 0.51, 10.62, 1.26], [13.2, 0.73, 8.97, 2.82], [17.86, 0.94, 6.72, 4.71], [26.37, 1.24, 4.62, 4.87], [38.72, 1.58, 5.05, 2.66], [57.33, 2.09, 4.24, 3.86], [89.05, 2.95, 2.92, 6.04], [132.29, 3.75, 0.59, 8.49], [199.79, 4.29, 0.21, 9.91], [289.79, 4.92, 0.3, 7.95], [439.79, 5.4, 0.0, 6.83], [657.29, 5.49, 0.04, 7.87]], "highest_potential_energy": {"eV": 9.91, "as_percent_of_the_kick": 83, "fs": 199.8, "the_struck_atom's_distance_from_its_site_Å": 4.29}, "most_kinetic_energy_of_another_atom": {"element": "Sb", "eV": 3.95, "fs": 38.7}, "closest_approaches_Å": {"Ga–Ga": 2.48, "Ga–Sb": 1.92, "Sb–Sb": 2.63}, "error_of_the_PAW_files_for_two_free_atoms_that_close_as_percent_of_the_kick": {"Ga–Sb": -1.5}}, "what_it_leaves_in_r²SCAN": {"kick_eV": 11.9, "the_struck_atom_ends": "between sites, 5.1 Å from its start", "empty_sites": [{"element": "Ga", "from_the_struck_atom's_site_Å": 4.34}], "atoms_out_of_place": 3, "those_atoms": [{"atom": "the struck Ga (number 0)", "moved_Å": 5.06, "nearest_site": "Sb", "from_that_site_Å": 2.4, "from_the_nearest_empty_site_or_its_periodic_image_Å": 2.6, "neighbours_Å": [["Sb", 2.64], ["Sb", 2.64], ["Sb", 2.9], ["Sb", 2.92]]}, {"atom": "another Ga (number 50)", "moved_Å": 2.32, "nearest_site": "Sb", "from_that_site_Å": 0.79, "from_the_nearest_empty_site_or_its_periodic_image_Å": 2.32, "neighbours_Å": [["Ga", 2.48], ["Ga", 2.48], ["Sb", 3.04], ["Sb", 3.14]]}, {"atom": "another Sb (number 57)", "moved_Å": 2.27, "nearest_site": "Ga", "from_that_site_Å": 0.4, "from_the_nearest_empty_site_or_its_periodic_image_Å": 3.97, "neighbours_Å": [["Sb", 2.87], ["Sb", 2.87], ["Sb", 2.9], ["Ga", 3.04]]}], "atoms_that_took_a_like_atom's_site": 0, "stored_energy_eV": 4.66, "stored_as_percent_of_the_kick": 39}, "energies_by_method": {"about": "Single points in VASP, without spin, on the r²SCAN structures from the kick of 11.9 eV, each less the perfect cell's energy in the same method. They show how far the methods agree on the energies behind the threshold, and aren't thresholds themselves.", "potential_energy_of_its_highest_frame": {"r²SCAN": {"eV": 9.91}, "PBEsol": {"eV": 8.37, "percent_over_r²SCAN": -15.6}, "RPBE": {"eV": 8.57, "percent_over_r²SCAN": -13.5}, "HSE06": {"eV": 10.32, "percent_over_r²SCAN": 4.1}, "with_other_settings": {"r²SCAN on four k-points": {"eV": 9.87, "percent_over_r²SCAN": -0.4}}, "the_methods_agree_on_its_sign": true}, "energy_stored_in_the_relaxed_damage": {"r²SCAN": {"eV": 4.66}, "PBEsol": {"eV": 3.87, "percent_over_r²SCAN": -17.0}, "RPBE": {"eV": 3.9, "percent_over_r²SCAN": -16.3}, "HSE06": {"eV": 4.97, "percent_over_r²SCAN": 6.7}, "with_other_settings": {"r²SCAN on four k-points": {"eV": 4.6, "percent_over_r²SCAN": -1.2}}, "the_methods_agree_on_its_sign": true}, "spin": "In r²SCAN, a start from parallel moments on the atoms around the damage finds no lower state with spin."}, "projectiles_from_r²SCAN's_threshold_for_any_damage": {"about": "The least energy with which each could hand a free atom of this element 11.4 eV, in one head-on collision. These aren't a real ion's thresholds: it loses energy on its way in and pushes on several atoms at once, but in a compound can hand on more by way of another element's atom.", "ions_eV": {"H": 203.0, "He": 55.5, "B": 24.5, "F": 16.9, "Ar": 12.3, "As": 11.4, "Xe": 12.6}, "electron_keV": 284.0}, "structures": {"about": "Lengths are in Å, positions are Cartesian, and atoms are counted from 0.", "primitive_cell": {"symbols": ["Ga", "Sb"], "cell": [[0.0, 3.0667, 3.0667], [3.0667, 0.0, 3.0667], [3.0667, 3.0667, 0.0]], "positions": [[3.0667, 0.0, 3.0667], [1.5333, 1.5333, 1.5333]]}, "struck_atom_of_the_primitive_cell": 0, "supercell_in_primitive_vectors": [[-5, 2, 2], [-2, 5, -1], [2, 1, -5]], "struck_atom_of_the_supercell": {"number": 0, "starts_at": [18.4, -12.267, 0.0]}, "supercell_after_the_kick_of_11.9_eV": {"symbols": ["Ga", "Sb", "Ga", "Sb", "Ga", "Sb", "Ga", "Sb", "Ga", "Sb", "Ga", "Sb", "Ga", "Sb", "Ga", "Sb", "Ga", "Sb", "Ga", "Sb", "Ga", "Sb", "Ga", "Sb", "Ga", "Sb", "Ga", "Sb", "Ga", "Sb", "Ga", "Sb", "Ga", "Sb", "Ga", "Sb", "Ga", "Sb", "Ga", "Sb", "Ga", "Sb", "Ga", "Sb", "Ga", "Sb", "Ga", "Sb", "Ga", "Sb", "Ga", "Sb", "Ga", "Sb", "Ga", "Sb", "Ga", "Sb", "Ga", "Sb", "Ga", "Sb", "Ga", "Sb", "Ga", "Sb", "Ga", "Sb", "Ga", "Sb", "Ga", "Sb", "Ga", "Sb", "Ga", "Sb", "Ga", "Sb", "Ga", "Sb", "Ga", "Sb", "Ga", "Sb", "Ga", "Sb", "Ga", "Sb", "Ga", "Sb", "Ga", "Sb", "Ga", "Sb", "Ga", "Sb", "Ga", "Sb", "Ga", "Sb", "Ga", "Sb", "Ga", "Sb", "Ga", "Sb", "Ga", "Sb", "Ga", "Sb", "Ga", "Sb", "Ga", "Sb", "Ga", "Sb", "Ga", "Sb", "Ga", "Sb", "Ga", "Sb", "Ga", "Sb", "Ga", "Sb", "Ga", "Sb", "Ga", "Sb", "Ga", "Sb", "Ga", "Sb", "Ga", "Sb", "Ga", "Sb", "Ga", "Sb", "Ga", "Sb", "Ga", "Sb"], "cell": [[12.2667, -9.2, -9.2], [12.2667, -9.2, 9.2], [-12.2667, -9.2, 9.2]], "positions": [[21.46, -9.18, -2.6], [16.81, -10.67, -1.6], [18.46, -15.31, 3.1], [16.87, -13.81, 1.55], [18.4, -18.38, 6.13], [16.86, -16.83, 4.61], [21.48, -15.28, 6.1], [20.0, -13.7, 4.52], [18.4, -21.44, 9.21], [16.87, -19.91, 7.67], [12.27, -9.22, -3.07], [10.74, -7.67, -4.59], [12.25, -12.27, 0.01], [10.73, -10.75, -1.54], [15.32, -9.17, 0.04], [13.8, -7.67, -1.55], [12.27, -15.31, 3.1], [10.72, -13.8, 1.55], [15.36, -12.21, 3.09], [13.79, -10.74, 1.54], [12.29, -18.52, 6.18], [10.73, -16.86, 4.67], [15.31, -15.34, 6.16], [13.83, -13.78, 4.61], [18.43, -12.25, 6.09], [16.98, -10.68, 4.51], [12.42, -21.59, 9.27], [10.81, -20.05, 7.87], [15.33, -18.4, 9.22], [13.77, -16.9, 7.68], [18.4, -15.31, 9.18], [16.87, -13.79, 7.64], [12.28, -24.56, 12.29], [10.78, -23.02, 10.76], [9.2, -9.19, -0.03], [7.68, -7.63, -1.56], [6.12, -15.32, 3.05], [4.59, -13.79, 1.52], [9.19, -12.24, 3.06], [7.66, -10.7, 1.53], [12.26, -9.22, 3.08], [10.74, -7.69, 1.52], [6.12, -18.26, 6.15], [4.56, -16.85, 4.55], [9.06, -15.29, 6.19], [7.64, -13.77, 4.57], [12.26, -12.29, 6.16], [10.73, -10.75, 4.62], [15.39, -9.22, 6.09], [13.79, -7.68, 4.61], [8.18, -19.41, 11.03], [7.54, -16.77, 7.88], [12.06, -15.55, 9.24], [10.71, -13.84, 7.69], [15.27, -12.33, 9.19], [13.82, -10.74, 7.64], [9.3, -21.33, 12.15], [6.39, -21.2, 9.36], [12.2, -18.37, 12.25], [10.4, -17.22, 10.68], [3.08, -12.26, 3.08], [1.55, -10.72, 1.58], [6.13, -9.17, 3.06], [4.6, -7.65, 1.52], [9.2, -6.15, 3.04], [7.67, -4.59, 1.53], [3.06, -15.32, 6.12], [1.53, -13.79, 4.61], [6.13, -12.23, 6.13], [4.6, -10.71, 4.6], [9.2, -9.2, 6.13], [7.67, -7.66, 4.61], [5.99, -15.15, 9.27], [4.53, -13.71, 7.64], [9.21, -12.28, 9.22], [7.69, -10.74, 7.68], [12.28, -9.2, 9.18], [10.73, -7.66, 7.66], [6.26, -18.29, 12.13], [4.55, -16.81, 10.76], [9.25, -15.41, 12.25], [7.69, -13.79, 10.78], [12.27, -12.29, 12.25], [10.75, -10.74, 10.73], [9.2, -18.4, 15.32], [7.66, -16.81, 13.85], [3.03, -6.14, 3.04], [1.42, -4.71, 1.49], [6.13, -3.07, 3.08], [4.57, -1.58, 1.52], [0.03, -12.27, 6.19], [-1.47, -10.75, 4.66], [3.04, -9.19, 6.12], [1.51, -7.67, 4.58], [6.09, -6.15, 6.12], [4.58, -4.62, 4.57], [0.01, -15.35, 9.21], [-1.52, -13.81, 7.68], [3.04, -12.21, 9.22], [1.53, -10.69, 7.69], [6.15, -9.21, 9.2], [4.6, -7.69, 7.67], [9.22, -6.14, 9.24], [7.73, -4.65, 7.61], [3.03, -15.31, 12.3], [1.53, -13.79, 10.73], [6.15, -12.26, 12.3], [4.62, -10.73, 10.75], [9.22, -9.21, 12.27], [7.67, -7.68, 10.75], [6.13, -15.32, 15.38], [4.61, -13.81, 13.81], [9.2, -12.28, 15.32], [7.68, -10.72, 13.82], [6.13, -18.45, 18.4], [4.62, -16.9, 16.87], [3.06, -0.02, 3.04], [1.54, 1.53, 1.52], [-0.01, -6.13, 6.11], [-1.54, -4.61, 4.57], [3.05, -3.1, 6.11], [1.54, -1.54, 4.59], [-3.05, -12.26, 9.2], [-4.58, -10.75, 7.66], [-0.01, -9.15, 9.2], [-1.55, -7.64, 7.66], [3.06, -6.13, 9.16], [1.51, -4.6, 7.66], [0.0, -12.25, 12.25], [-1.53, -10.7, 10.73], [3.09, -9.18, 12.26], [1.54, -7.63, 10.75], [0.0, -15.35, 15.33], [-1.51, -13.84, 13.75], [3.09, -12.26, 15.33], [1.56, -10.74, 13.77], [3.1, -15.37, 18.39], [1.59, -13.85, 16.84], [-3.08, -6.13, 9.21], [-4.6, -4.57, 7.69], [-3.06, -9.18, 12.28], [-4.62, -7.68, 10.73], [-2.92, -12.28, 15.34], [-4.59, -10.73, 13.85]]}}, "run_times": ["r²SCAN relaxation of the crystal's own cell in VASP (2 atoms): 38 s on 16 vCPUs (AMD EPYC).", "r²SCAN relaxation in VASP (144 atoms): 487 s on 32 vCPUs (AMD EPYC).", "a leg of a r²SCAN trajectory in VASP, 10 runs (144 atoms): 796 to 3,734 s each on 32 vCPUs (AMD EPYC, Intel Xeon).", "r²SCAN relaxation after a trajectory, in VASP (144 atoms): 800 s on 32 vCPUs (AMD EPYC).", "single points in VASP (r²SCAN, PBEsol, RPBE), 3 runs (144 atoms): 171 to 210 s each on 32 vCPUs (AMD EPYC, Intel Xeon).", "single point in VASP (r²SCAN), 4 runs (144 atoms): 205 to 403 s each on 32 vCPUs (AMD EPYC, Intel Xeon).", "single points in VASP (r²SCAN, HSE06), 3 runs (144 atoms): 1,754 to 2,188 s each on 32 vCPUs (AMD EPYC, Intel Xeon).", "r²SCAN single point in VASP, with Bader's charges by critic2 (144 atoms): 167 s on 32 vCPUs (Intel Xeon)."]}